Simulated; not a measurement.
{"formula": "Si3N4", "crystal": "β-Si3N4", "space_group": "P6_3/m", "property": "how much a point defect lowers the lattice thermal conductivity", "of": {"defect": "P on N's site", "site": "6h (0.3303, 0.299, 0.25)", "charge": 0, "unpaired_electrons": 0, "guest's_distance_from_that_site_in_r²SCAN_Å": 0.75, "masses_amu": {"P": 31.0, "N": 14.0}, "1e20_per_cm3_as_percent_of_the_atoms": 0.1}, "series": ["Defects on N's site in β-Si3N4, at a charge of 0, as scatterers of heat", "P on N's site in β-Si3N4, at each charge, as a scatterer of heat", "P on N's site in different crystals, at a charge of 0, as a scatterer of heat"], "method": {"programs": "VASP 6.6.1 for the forces, phono3py 4.13 for three-phonon scattering and the Boltzmann equation, FourPhonon 1.3 for four-phonon scattering, and our own scripts for the sum over the three lowest branches, isotope scattering (by Tamura's formula), relaxations, force constants and T-matrix", "steps": ["The defect's spin and starting structure were taken from a separate search of ours in VASP, among several structures. By that search's energies in r²SCAN, set against HSE06's band edges, this is its stable charge for Fermi levels from 0.97 to 5.1 eV above the valence-band top, in a gap of 5.77 eV.", "It was relaxed in r²SCAN in supercells of 84 and 210 sites, and from r²SCAN's structure in HSE06 and in PBEsol in 84, each at that method's own lattice constants. Its distances and stretching constants are given for the large supercell in r²SCAN, and for the small one in the other two.", "In each of those, force constants were calculated for the guest and its first neighbours, and for any far-moved or spin-bearing atoms and their neighbours, by moves of ±0.02 Å, with symmetry used for equivalent atoms. In r²SCAN's small supercell that was done for the nearest 17 atoms, out to about the second neighbours, and every method takes the outer ones' part from there. HSE06 and PBEsol take the change from the small supercell to the large one from r²SCAN. Further out, to about 9 Å, the change in the force constants comes from the defect's strain and the pure crystal's third-order constants.", "Each phonon's rate of scattering is the T-matrix's, which holds to all orders for one defect in an endless crystal (after Mingo and others, 2010). It's averaged over the defect's orientations, multiplied by the concentration, and added to the phonon's other rates. A rate that is given for a frequency is a weighted mean over the phonons within about 12% of it, each scaled to it as the fourth power (or within about 20% and as the square, for the pure crystal's). So near a sharp resonance it can be far from the rate at that very frequency. Mass and bonds interfere, so their separate parts don't add up to the whole. A resonance here is a frequency at which one scattering channel's phase shift rises through an odd multiple of π/2, where that channel scatters as strongly as it can. It may be sharp or very broad, and is counted only if the shift goes on by at least 0.1π before it falls back. The shifts are found with the crystal's spectrum smoothed over about 0.2% of its highest frequency, so a resonance that needs a sharper feature of that spectrum, such as a flat band's edge, isn't counted. In 200 tests on coarser grids of frequencies and wavevectors, 96% gave the same result within 3%. In the others the lowest resonance moved by up to 60%, or was found on only one grid.", "The pure crystal was relaxed in each method, at 0 K and with no thermal expansion. HSE06's was relaxed in r²SCAN with the hybrid's change in the forces and stress added, as found in a supercell of 84 atoms.", "Its harmonic force constants come from moving each atom by ±0.02 Å, in r²SCAN in a supercell of 210 atoms. HSE06's and PBEsol's are those, plus the method's own difference from r²SCAN in 84 atoms. Each supercell has one k-point, away from Γ, and a cutoff of 420 eV. The dipoles' long-range part has VASP's Born charges in PBEsol, and the electronic permittivity in r²SCAN from our DFT code. It's multiplied by 1.01 in HSE06 and 0.93 in PBEsol, as fitted to their distant force constants.", "Its third- and fourth-order constants were fitted to the forces in small, randomly shaken supercells, in r²SCAN and in PBEsol. HSE06 has no fit of its own. It takes r²SCAN's, with the third order multiplied by 1.01, the ratio of the two methods' cubic forces in one shaken supercell.", "The conductivity is the lattice's alone, with three-phonon, four-phonon and natural isotope scattering, and is a mean over directions unless one is named. Relaxation times were summed over a mesh of 1,701 wavevectors, except in the three lowest branches, which our own script summed over 6,000 distinct ones that crowd towards Γ. There the three- and four-phonon rates are interpolated, with the three-phonon ones near Γ calculated on meshes two and four times as fine. For longer waves than were calculated, both are taken to fall as the square of the frequency. What the full solution of the Boltzmann equation adds to the relaxation times' result was taken from a mesh of 275 wavevectors, and the tunnelling between branches was added."], "known_error": "This method missed our pass mark against measurements at 300 K. For 11 impurities that give few free carriers, r²SCAN's added thermal resistivity is typically off by a factor of 1.6, either way, where the mark was 1.5. The worst three are off by 2.5 to 3, and the conductivity itself typically by 22%. Of 21 pairs of their samples that differ clearly, 15 are in the right order. A twelfth impurity gave no result. The change in the force constants is cut off beyond the nearest atoms, in every method alike. Against r²SCAN's own forces for a frozen sound wave, on ten dopants, that put the bonds' part of the scattering off by about 10% in the middle of the acoustic band, and by a typical factor of 1.5 (2.7 at worst) at the lowest frequencies tested, either way. Against published calculations of 12 defects, r²SCAN's added resistivity is within 40% for nine. For three shallow dopants it's about two to four times smaller than theirs, which we haven't explained."}, "results": {"r²SCAN": {"mean_conductivity_at_300_K_W_per_m_K": {"pure": 208, "1e17 per cm³": 208, "1e18 per cm³": 205, "1e19 per cm³": 181, "1e20 per cm³": 108, "1e21 per cm³": 48.5}, "defects_per_cm3_that_lower_it_by": {"a tenth": 7.1e+18, "half": 1.1e+20}, "with_1e20_defects_per_cm3": {"fall_at_300_K_percent": 48, "added_thermal_resistivity_at_300_K_m_K_per_kW": 4.5, "conductivity_at_300_K_with_part_of_the_scattering_W_per_m_K": {"the change of mass alone": 169, "the change of the bonds alone": 125}, "other_conductivities_W_per_m_K": {"across c, at 300 K": {"pure": 143, "with_defects": 84.1}, "along c, at 300 K": {"pure": 337, "with_defects": 155}, "at 200 K": {"pure": 395, "with_defects": 163}, "at 400 K": {"pure": 137, "with_defects": 82.1}, "at 600 K": {"pure": 80.8, "with_defects": 56.7}, "with boundaries that limit free paths to 20 nm, at 300 K": {"pure": 25.1, "with_defects": 18.9}, "with boundaries that limit free paths to 100 nm, at 300 K": {"pure": 66.8, "with_defects": 37.6}, "with boundaries that limit free paths to 1000 nm, at 300 K": {"pure": 143, "with_defects": 66.1}}, "below_which_half_of_the_heat_is_carried_by_relaxation_times_at_300_K": {"frequency_THz": {"pure": 5.0}, "free_path_nm": {"pure": 260}}, "mean_scattering_rates_of_phonons_at_300_K_per_ns": {"2 THz": {"by_the_defects": 0.4, "by_their_mass_alone": 0.051, "by_their_bonds_alone": 0.31, "in_the_pure_crystal": 5.8}, "3 THz": {"by_the_defects": 6.3, "by_their_mass_alone": 0.46, "by_their_bonds_alone": 3.9, "in_the_pure_crystal": 13}, "4 THz": {"by_the_defects": 26, "by_their_mass_alone": 1.2, "by_their_bonds_alone": 7.4, "in_the_pure_crystal": 17}, "6 THz": {"by_the_defects": 110, "by_their_mass_alone": 26, "by_their_bonds_alone": 82, "in_the_pure_crystal": 37}, "8 THz": {"by_the_defects": 110, "by_their_mass_alone": 36, "by_their_bonds_alone": 110, "in_the_pure_crystal": 52}, "12 THz": {"by_the_defects": 95, "by_their_mass_alone": 28, "by_their_bonds_alone": 90, "in_the_pure_crystal": 86}}}, "lowest_resonance": {"frequency_THz": 4.8}, "the_guest's_neighbours": [{"to": "1 Si", "distance_Å": 2.08, "stretching_constant_eV_per_Å2": 17.7}, {"to": "2 Si", "distance_Å": 2.1, "stretching_constant_eV_per_Å2": 16.8}], "N's_neighbours_in_the_pure_crystal": [{"to": "3 Si", "distance_Å": 1.74, "stretching_constant_eV_per_Å2": 15.7}], "principal_stiffnesses_against_moving_that_atom_alone_eV_per_Å2": {"P": [8.6, 26.5, 37.4], "N in the pure crystal": [9.0, 35.3, 41.6]}}, "HSE06": {"mean_conductivity_at_300_K_W_per_m_K": {"pure": 207, "1e17 per cm³": 207, "1e18 per cm³": 204, "1e19 per cm³": 180, "1e20 per cm³": 107, "1e21 per cm³": 48.1}, "defects_per_cm3_that_lower_it_by": {"a tenth": 7e+18, "half": 1.1e+20}, "with_1e20_defects_per_cm3": {"fall_at_300_K_percent": 48, "added_thermal_resistivity_at_300_K_m_K_per_kW": 4.5, "conductivity_at_300_K_with_part_of_the_scattering_W_per_m_K": {"the change of mass alone": 168, "the change of the bonds alone": 123}, "other_conductivities_W_per_m_K": {"across c, at 300 K": {"pure": 143, "with_defects": 83.5}, "along c, at 300 K": {"pure": 336, "with_defects": 154}, "at 200 K": {"pure": 391, "with_defects": 161}, "at 400 K": {"pure": 137, "with_defects": 81.8}, "at 600 K": {"pure": 81.0, "with_defects": 56.7}, "with boundaries that limit free paths to 20 nm, at 300 K": {"pure": 25.3, "with_defects": 19.0}, "with boundaries that limit free paths to 100 nm, at 300 K": {"pure": 67.2, "with_defects": 37.7}, "with boundaries that limit free paths to 1000 nm, at 300 K": {"pure": 143, "with_defects": 65.9}}, "below_which_half_of_the_heat_is_carried_by_relaxation_times_at_300_K": {"frequency_THz": {"pure": 5.0}, "free_path_nm": {"pure": 260}}, "mean_scattering_rates_of_phonons_at_300_K_per_ns": {"2 THz": {"by_the_defects": 0.4, "by_their_mass_alone": 0.051, "by_their_bonds_alone": 0.3, "in_the_pure_crystal": 6.0}, "3 THz": {"by_the_defects": 6.3, "by_their_mass_alone": 0.45, "by_their_bonds_alone": 3.9, "in_the_pure_crystal": 13}, "4 THz": {"by_the_defects": 25, "by_their_mass_alone": 1.2, "by_their_bonds_alone": 7.6, "in_the_pure_crystal": 17}, "6 THz": {"by_the_defects": 120, "by_their_mass_alone": 25, "by_their_bonds_alone": 84, "in_the_pure_crystal": 37}, "8 THz": {"by_the_defects": 110, "by_their_mass_alone": 36, "by_their_bonds_alone": 110, "in_the_pure_crystal": 53}, "12 THz": {"by_the_defects": 97, "by_their_mass_alone": 28, "by_their_bonds_alone": 91, "in_the_pure_crystal": 86}}}, "lowest_resonance": {"frequency_THz": 4.9}, "the_guest's_neighbours": [{"to": "1 Si", "distance_Å": 2.09, "stretching_constant_eV_per_Å2": 17.9}, {"to": "2 Si", "distance_Å": 2.1, "stretching_constant_eV_per_Å2": 16.9}], "N's_neighbours_in_the_pure_crystal": [{"to": "3 Si", "distance_Å": 1.73, "stretching_constant_eV_per_Å2": 15.9}], "principal_stiffnesses_against_moving_that_atom_alone_eV_per_Å2": {"P": [8.8, 26.5, 37.2], "N in the pure crystal": [9.1, 35.9, 42.2]}}, "PBEsol": {"mean_conductivity_at_300_K_W_per_m_K": {"pure": 165, "1e17 per cm³": 164, "1e18 per cm³": 162, "1e19 per cm³": 144, "1e20 per cm³": 86.7, "1e21 per cm³": 38.3}, "defects_per_cm3_that_lower_it_by": {"a tenth": 7.6e+18, "half": 1.2e+20}, "with_1e20_defects_per_cm3": {"fall_at_300_K_percent": 47, "added_thermal_resistivity_at_300_K_m_K_per_kW": 5.5, "conductivity_at_300_K_with_part_of_the_scattering_W_per_m_K": {"the change of mass alone": 136, "the change of the bonds alone": 98.9}, "other_conductivities_W_per_m_K": {"across c, at 300 K": {"pure": 113, "with_defects": 67.2}, "along c, at 300 K": {"pure": 267, "with_defects": 126}, "at 200 K": {"pure": 306, "with_defects": 127}, "at 400 K": {"pure": 110, "with_defects": 66.8}, "at 600 K": {"pure": 65.5, "with_defects": 46.4}, "with boundaries that limit free paths to 20 nm, at 300 K": {"pure": 23.3, "with_defects": 17.4}, "with boundaries that limit free paths to 100 nm, at 300 K": {"pure": 59.0, "with_defects": 33.5}, "with boundaries that limit free paths to 1000 nm, at 300 K": {"pure": 118, "with_defects": 56.6}}, "below_which_half_of_the_heat_is_carried_by_relaxation_times_at_300_K": {"frequency_THz": {"pure": 4.9}, "free_path_nm": {"pure": 210}}, "mean_scattering_rates_of_phonons_at_300_K_per_ns": {"2 THz": {"by_the_defects": 0.63, "by_their_mass_alone": 0.064, "by_their_bonds_alone": 0.49, "in_the_pure_crystal": 7.8}, "3 THz": {"by_the_defects": 8.6, "by_their_mass_alone": 0.53, "by_their_bonds_alone": 5.2, "in_the_pure_crystal": 17}, "4 THz": {"by_the_defects": 39, "by_their_mass_alone": 1.4, "by_their_bonds_alone": 10, "in_the_pure_crystal": 21}, "6 THz": {"by_the_defects": 140, "by_their_mass_alone": 30, "by_their_bonds_alone": 97, "in_the_pure_crystal": 45}, "8 THz": {"by_the_defects": 110, "by_their_mass_alone": 33, "by_their_bonds_alone": 110, "in_the_pure_crystal": 66}, "12 THz": {"by_the_defects": 99, "by_their_mass_alone": 23, "by_their_bonds_alone": 95, "in_the_pure_crystal": 110}}}, "lowest_resonance": {"frequency_THz": 4.7}, "the_guest's_neighbours": [{"to": "2 Si", "distance_Å": 2.11, "stretching_constant_eV_per_Å2": 16.0}, {"to": "1 Si", "distance_Å": 2.12, "stretching_constant_eV_per_Å2": 15.5}], "N's_neighbours_in_the_pure_crystal": [{"to": "3 Si", "distance_Å": 1.74, "stretching_constant_eV_per_Å2": 15.4}], "principal_stiffnesses_against_moving_that_atom_alone_eV_per_Å2": {"P": [8.7, 23.5, 33.4], "N in the pure crystal": [7.8, 33.8, 39.6]}}}, "agreement": "At 300 K, 1e20 of these defects per cm³ lower the mean conductivity by 48% in r²SCAN, 48% in HSE06 and 47% in PBEsol. So the methods roughly agree on the added resistivity, whose largest value is 1.22 times the smallest. Beside that of the N that it replaces, the guest's mean stiffness is 15% lower in r²SCAN, 17% lower in HSE06 and 19% lower in PBEsol. In every method the change of the bonds alone scatters more than that of mass. The lowest resonance is at 4.8 THz in r²SCAN, 4.9 THz in HSE06 and 4.7 THz in PBEsol.", "structure": {"host": {"cell_in_Å": {"r²SCAN": {"a": 7.605, "c": 2.906}, "HSE06": {"a": 7.598, "c": 2.902}, "PBEsol": {"a": 7.626, "c": 2.911}}, "sites_in_r²SCAN": [["Si", "6h", 0.1754, 0.406, 0.25], ["N", "2c", 0.3333, 0.6667, 0.25], ["N", "6h", 0.3303, 0.299, 0.25]], "starting_structure": "a measured one from the Crystallography Open Database"}, "the_guest's_place_in_r²SCAN_as_fractions_of_the_cell": [0.224, 0.209, 0.251], "nearby_atoms_in_r²SCAN_in_Å_from_the_guest_with_x_along_a_and_y_in_the_plane_of_a_and_b": [["P", 0.0, 0.0, 0.0], ["Si", -1.44, 1.51, 0.0], ["Si", 1.37, 0.07, 1.59], ["Si", 1.37, 0.07, -1.59], ["N", -2.11, 0.95, 1.52], ["N", -2.11, 0.95, -1.52], ["N", 1.67, -1.65, 1.51], ["N", 1.67, -1.65, -1.51], ["Si", 1.57, -2.53, 0.0], ["N", 0.45, 0.57, -2.97], ["N", 0.45, 0.57, 2.97], ["N", -0.96, 3.13, 0.0], ["N", 2.91, 0.81, 1.48], ["N", 2.91, 0.82, -1.48]]}, "notes": {"on all the methods": ["These values are for this defect alone, spread at random, with no clusters or precipitates. The higher concentrations may be far more than the crystal can dissolve.", "In r²SCAN the guest has moved 0.8 Å off the site of the N that it replaces, so it isn't a plain substitution.", "In r²SCAN the defect has less symmetry in the small supercell than in the large one. So where HSE06 and PBEsol split neighbours or stiffnesses that are alike in r²SCAN, that's probably their small supercell's doing.", "Spin–orbit coupling is left out.", "In r²SCAN, the added resistivity at 1e20 per cm³ changes by 1% without the finest mesh of wavevectors, by relaxation times, and by 1.3% if the second neighbours' own force constants come from the strain alone.", "Our conductivity of pure β-Si3N4 is about twice the measured one in r²SCAN and HSE06, and 1.5 times in PBEsol. Li and others (1999) found 69 W/(m K) across c and 180 along it, in single grains of a ceramic, and Tatsumi, Togo and Tanaka (arXiv:1612.08480), who quote that, calculated nearly the same. We haven't explained the gap, though fresh force constants in PBEsol gave our own value again within 5%. So our conductivities, and the shares by which defects lower them, may be much too high.", "The pure crystal's own force constants and scattering rates were calculated once beforehand, in 600 core-hours, which the runs below leave out."]}, "run_times": ["r²SCAN relaxation in VASP (84 atoms): 386 s on 16 vCPUs (AMD EPYC).", "r²SCAN force constants in VASP, 3 runs (84 atoms): 899 to 1,533 s each on 16 vCPUs (AMD EPYC, Intel Xeon).", "the change in the force constants, and the supercell's stability, 4 runs: 1 to 2 s each on 4 vCPUs (AMD EPYC, Intel Xeon).", "r²SCAN relaxation in VASP (210 atoms): 734 s on 32 vCPUs (Intel Xeon).", "r²SCAN force constants in VASP, 5 runs (210 atoms): 1,536 to 2,136 s each on 32 vCPUs (AMD EPYC).", "the T-matrix, and the Boltzmann equation in phono3py, 3 runs: 150 to 180 s each on 16 vCPUs (AMD EPYC).", "the scattering's phase shifts, for any resonances, 3 runs: 75 to 85 s each on 16 vCPUs (AMD EPYC, Intel Xeon).", "HSE06 relaxation in VASP (84 atoms): 520 s on 16 vCPUs (AMD EPYC).", "HSE06 force constants in VASP, 4 runs (84 atoms): 1,047 to 2,168 s each on 16 vCPUs (AMD EPYC, Intel Xeon).", "PBEsol relaxation in VASP (84 atoms): 172 s on 16 vCPUs (AMD EPYC).", "PBEsol force constants in VASP (84 atoms): 1,009 s on 16 vCPUs (AMD EPYC)."]}